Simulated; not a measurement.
{"formula": "CsLiAc2Se4", "space_group": "Cmcm", "property": "Bader charges", "method": {"name": "r²SCAN+rVV10, with Bader's analysis of the density", "program": "our DFT code", "known_error": "In our tests on over 100 crystals, our DFT code's and VASP's mean charges of an element differed by 0.01 e in the median, and by about 0.3 e at most, in perchlorates, where our DFT code's match a calculation with all the electrons."}, "notes": ["Sites are numbered by element in the order of the structure's list, and are given only where an element's atoms differ by 0.05 e or more.", "A Bader charge is not an oxidation state: in a salt it's usually smaller, and in an alloy it also counts how the atoms share the space.", "Our own script averages the atoms' charges, and gives any maximum of the density on a bond between two like atoms of a non-metal or metalloid to those atoms.", "The values leave out spin–orbit coupling.", "The remaining notes are on the crystal's structure and ground state.", "The gap in r²SCAN+rVV10 is typically 20 to 30% too narrow, by our tests."], "structure": {"cell": {"a": 4.532, "b": 15.237, "c": 15.44}, "sites": [["Cs", "4c", 0, 0.1057, 0.25], ["Li", "4c", 0, 0.8321, 0.25], ["Ac", "8f", 0, 0.3661, 0.0595], ["Se", "4a", 0, 0, 0], ["Se", "4c", 0, 0.4182, 0.25], ["Se", "8f", 0, 0.2603, 0.6112]], "relaxed_in": "r²SCAN+rVV10", "starting_structure": "a calculated one from the Alexandria database"}, "values": {"mean_charges_e": {"Cs": 0.79, "Li": 0.88, "Ac": 2.0, "Se": -1.42}, "charges_of_unlike_sites_e": {"Se1": -1.4, "Se2": -1.46, "Se3": -1.4}, "mean_basin_volumes_Å3": {"Cs": 39.2, "Li": 3.8, "Ac": 26.3, "Se": 42.8}}, "ground_state": {"method": "r²SCAN+rVV10", "program": "our DFT code", "energy_above_hull_meV_per_atom": 2, "magnetic_order": "none"}, "run_times": {"this_property": ["Our DFT code, r²SCAN+rVV10 single point with Bader charges (16 atoms, 80 k-points): 38 s on 16 vCPUs (Intel Xeon)."]}}